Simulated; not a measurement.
{"formula": "Mn3Ni9Ga4", "space_group": "Pm-3m", "property": "magnetic ground state among collinear orders", "method": {"name": "r²SCAN", "program": "dft", "known_error": "On metals of V to Ni other than oxides and halides in our tests, it told rightly whether a magnet has a net moment or is an antiferromagnet in 82 of 96, made strong magnets' net moments 14% too large on average, and gave moments to 13 of 22 that have no magnetic order. Its competing phases and elements may have used any of our builds. Put on one zero, their energies agreed within 0.13 meV per atom in nine of ten, but about one magnetic run in fifty ended in another state."}, "notes": ["The moments are spins alone, and a site's is that within a sphere whose radius is about 0.4 of its atom's shortest bond.", "A label such as Ni1 counts that element's sites, in the structure's order.", "Moments that are too large can reverse the polarisation's sign, as they do in iron.", "In our tests r²SCAN made most magnetic metals' net moments too large, a few by over half. A weak moment can be several times too large, and even a large one may not be real."], "caution": "Some of these results are doubtful; see the notes after them.", "values": {"magnetic_order": "ferromagnetic", "kind_of_order_is_decided_in_this_method": true, "net_moment_μB_per_formula_unit": 15.13, "magnetisation_T": 0.94, "site_moments_μB": {"Mn": 3.67, "Ni1": 0.34, "Ni2": 0.49, "Ga1": -0.04}, "spin_polarisation_at_fermi_level_percent": -39, "list_of_orders": [{"order": "parallel spins", "energy_meV_per_magnetic_atom": 0}, {"order": "spins opposed in 1/4 of the Mn–Mn pairs at 4.05 Å and half at 5.73 Å", "energy_meV_per_magnetic_atom": 48}, {"order": "spins opposed in 1/3 of the Mn–Mn pairs at 4.05 Å and 1/3 at 5.73 Å", "energy_meV_per_magnetic_atom": 83}, {"order": "spins opposed in half of the Mn–Mn pairs at 4.05 Å and all at 5.73 Å", "energy_meV_per_magnetic_atom": 104}]}, "structure": {"cell": {"a": 5.734}, "sites": [["Mn", "3c", 0, 0.5, 0.5], ["Ni", "1a", 0, 0, 0], ["Ni", "8g", 0.2459, 0.2459, 0.2459], ["Ga", "1b", 0.5, 0.5, 0.5], ["Ga", "3d", 0.5, 0, 0]], "relaxed_in": "r²SCAN", "starting_structure": "a calculated one from the Materials Project"}, "ground_state": {"method": "r²SCAN", "program": "dft", "energy_above_hull_meV_per_atom": 23}, "notes_on_the_results": {"notes": ["By their coarse meshes of k-points, the list's energies can be several meV off.", "The polarisation is averaged over about 0.1 eV, and is negative since it favours the minority spin.", "Another structure of this formula, one from the Materials Project in space group P4/mmm, lies 15 meV per atom below the crystal.", "This is the lowest state found from seven collinear starts. The list's distances and energies, per Mn, are from rougher runs with fewer k-points, on the structure relaxed from parallel spins. One opposed order ends in a cell of another shape, which differs from this one by a strain of up to 13%, and lies 15.1 meV per Mn above this state. That isn't a coupling of the spins. An order that turns over less often, as with two layers up and two down, or unevenly, as with one spin in four, lies closer to parallel spins, at +48 meV per Mn with the full k-points, but isn't counted as the best other state. The list leaves out further states, from +109 up."]}}